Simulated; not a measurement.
{"formula": "Rb2Ni(SeO4)2·6H2O", "space_group": "P2_1/c", "property": "electric field gradients and quadrupole couplings", "method": {"name": "r²SCAN+U (U = 2.4 eV on Ni)", "program": "our DFT code", "known_error": "In our tests on 74 crystals, none a known magnet or with a U, 83 quadrupole couplings lay typically 10% from the measured ones, but small ones can be far off, and in four salts with nearly degenerate d orbitals Fe's Mössbauer splittings were mostly 1.6 to 3 times too large."}, "notes": ["The gradients are for atoms at rest. Vzz is the tensor's principal value of largest size. A coupling is the size of eQVzz/h, for the isotope's tabulated quadrupole moment Q (Stone, IAEA, INDC(NDS)-0833, 2021). A site's number counts its element's sites in the structure's order.", "The gradient at Ni is less sure than the known error says. In our repeats of gradients over 0.3 × 10²¹ V/m² that passed our other checks, our DFT code's and VASP's sizes differed by over a quarter at 17 of 48 sites of Ni and 12 of 44 of Ir, against 4% of all others.", "The gradients are those of the magnetic state, whose order, uneven filling of the orbitals or slight distortion can give a site a gradient or an asymmetry that the structure's symmetry forbids. Where it makes a site's atoms differ, the largest is given. An NQR line leaves out the hyperfine field of that order, which would split it.", "Our tests had no ²H. Where water or a CH₃, NH₃ or NH₄ group turns, a measured coupling is an average, and can be far smaller.", "The remaining notes are on the crystal's structure and ground state.", "In our tests on oxides of divalent Mn or Ni, the gap in r²SCAN with a U was mostly too narrow, by up to 1.8 eV.", "r²SCAN+U can choose the wrong magnetic order, or give one to a crystal that really has none."], "caution": "Some of these results are doubtful; see the notes after them.", "values": {"sites": {"Rb": {"Vzz_1e21_V_per_m2": 2.04, "asymmetry": 0.76, "Vzz_axis": "along a", "isotope": "87Rb", "quadrupole_coupling_size_MHz": 6.6, "highest_NQR_line_MHz": 3.6}, "Ni": {"Vzz_1e21_V_per_m2": -2.91, "asymmetry": 0.23, "isotope": "61Ni", "quadrupole_coupling_size_MHz": 11.4, "highest_NQR_line_MHz": 5.76}, "H1": {"Vzz_1e21_V_per_m2": 3.28, "asymmetry": 0.1, "isotope": "2H", "quadrupole_coupling_size_MHz": 0.227, "highest_NQR_line_MHz": 0.176}, "H2": {"Vzz_1e21_V_per_m2": 3.13, "asymmetry": 0.12, "isotope": "2H", "quadrupole_coupling_size_MHz": 0.216, "highest_NQR_line_MHz": 0.169}, "H3": {"Vzz_1e21_V_per_m2": 3.42, "asymmetry": 0.11, "isotope": "2H", "quadrupole_coupling_size_MHz": 0.237, "highest_NQR_line_MHz": 0.184}, "H4": {"Vzz_1e21_V_per_m2": 3.27, "asymmetry": 0.11, "isotope": "2H", "quadrupole_coupling_size_MHz": 0.226, "highest_NQR_line_MHz": 0.176}, "H5": {"Vzz_1e21_V_per_m2": 3.34, "asymmetry": 0.12, "isotope": "2H", "quadrupole_coupling_size_MHz": 0.23, "highest_NQR_line_MHz": 0.18}, "H6": {"Vzz_1e21_V_per_m2": 3.23, "asymmetry": 0.13, "isotope": "2H", "quadrupole_coupling_size_MHz": 0.223, "highest_NQR_line_MHz": 0.174}, "Se": {"Vzz_1e21_V_per_m2": -1.37, "asymmetry": 0.85}, "O1": {"Vzz_1e21_V_per_m2": -12.4, "asymmetry": 0.76, "isotope": "17O", "quadrupole_coupling_size_MHz": 7.65, "highest_NQR_line_MHz": 2.1}, "O2": {"Vzz_1e21_V_per_m2": 17.0, "asymmetry": 0.1, "isotope": "17O", "quadrupole_coupling_size_MHz": 10.5, "highest_NQR_line_MHz": 3.15}, "O3": {"Vzz_1e21_V_per_m2": -12.6, "asymmetry": 0.8, "isotope": "17O", "quadrupole_coupling_size_MHz": 7.77, "highest_NQR_line_MHz": 2.13}, "O4": {"Vzz_1e21_V_per_m2": 17.3, "asymmetry": 0.06, "isotope": "17O", "quadrupole_coupling_size_MHz": 10.7, "highest_NQR_line_MHz": 3.21}, "O5": {"Vzz_1e21_V_per_m2": -13.0, "asymmetry": 0.66, "isotope": "17O", "quadrupole_coupling_size_MHz": 8.04, "highest_NQR_line_MHz": 2.25}, "O6": {"Vzz_1e21_V_per_m2": 16.9, "asymmetry": 0.1, "isotope": "17O", "quadrupole_coupling_size_MHz": 10.5, "highest_NQR_line_MHz": 3.14}, "O7": {"Vzz_1e21_V_per_m2": 16.9, "asymmetry": 0.08, "isotope": "17O", "quadrupole_coupling_size_MHz": 10.4, "highest_NQR_line_MHz": 3.13}}}, "structure": {"cell": {"a": 6.348, "b": 12.548, "c": 9.255, "beta": 105.22}, "sites": [["Rb", "4e", 0.343, 0.1553, 0.6359], ["Ni", "2a", 0, 0, 0], ["H", "4e", 0.0018, 0.6821, 0.6432], ["H", "4e", 0.0715, 0.5932, 0.7659], ["H", "4e", 0.0911, 0.1246, 0.2401], ["H", "4e", 0.3121, 0.0883, 0.2051], ["H", "4e", 0.3355, 0.5543, 0.4052], ["H", "4e", 0.3227, 0.6379, 0.5269], ["Se", "4e", 0.2693, 0.6369, 0.0945], ["O", "4e", 0.0269, 0.1078, 0.8339], ["O", "4e", 0.0378, 0.6802, 0.124], ["O", "4e", 0.1606, 0.1104, 0.1592], ["O", "4e", 0.2233, 0.5643, 0.9417], ["O", "4e", 0.294, 0.5625, 0.4995], ["O", "4e", 0.4029, 0.5627, 0.2364], ["O", "4e", 0.4252, 0.7395, 0.0811]], "relaxed_in": "r²SCAN+U (U = 2.4 eV on Ni)", "starting_structure": "a measured one from the Crystallography Open Database"}, "ground_state": {"method": "r²SCAN+U", "program": "our DFT code", "energy_above_hull_meV_per_atom": 0, "magnetic_order": "ferromagnetic", "kind_of_order_is_decided_in_this_method": false}, "notes_on_the_results": {"notes": ["Where the asymmetry is near 1, Vzz's sign and axis say little.", "The remaining notes are on the crystal's structure and ground state.", "The magnetic order is undecided, since the lowest states are too close to rank with confidence."]}, "run_times": {"this_property": ["Our DFT code, r²SCAN+U single point with electric field gradients (62 atoms, 63 k-points, spin-polarised): 84 s on 16 vCPUs (AMD EPYC)."]}}